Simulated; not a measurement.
{"formula": "In2Ga3", "space_group": "R-3m", "property": "electric field gradients and quadrupole couplings", "method": {"name": "r²SCAN", "program": "dft", "known_error": "In our tests on 74 crystals, 83 quadrupole couplings of various elements lay typically 10% from the measured ones, and within 25% four times in five, though small ones can be far off."}, "notes": ["The gradients are for atoms at rest. Vzz is the tensor's principal value of largest size. A coupling is the size of eQVzz/h, for the isotope's tabulated quadrupole moment Q (Stone, IAEA, INDC(NDS)-0833, 2021). A site's number counts its element's sites in the structure's order.", "Spin–orbit coupling is left out, which can move the gradients at and beside In. In our tests it moved some heavy elements' by next to nothing, and Bi's in Bi₂Se₃ by over half."], "caution": "Some of these results are doubtful; see the notes after them.", "structure": {"cell": {"a": 5.666, "c": 23.216}, "sites": [["In", "6c", 0, 0, 0.066], ["In", "6c", 0, 0, 0.3377], ["Ga", "18h", 0.1634, 0.8366, 0.2154]], "relaxed_in": "r²SCAN", "starting_structure": "a calculated one, made by putting other elements into a structure from the Materials Project or the Crystallography Open Database and relaxing it with the learned potential PET-OMat"}, "values": {"sites": {"In1": {"Vzz_1e21_V_per_m2": -0.72, "asymmetry": 0.0, "isotope": "115In", "quadrupole_coupling_size_MHz": 13.4, "highest_NQR_line_MHz": 2.24}, "In2": {"Vzz_1e21_V_per_m2": -1.04, "asymmetry": 0.0, "isotope": "115In", "quadrupole_coupling_size_MHz": 19.5, "highest_NQR_line_MHz": 3.24}, "Ga": {"Vzz_1e21_V_per_m2": 1.89, "asymmetry": 0.32, "Vzz_axis": "at 79° to its shortest bond (to Ga)", "isotope": "69Ga", "quadrupole_coupling_size_MHz": 7.82, "highest_NQR_line_MHz": 3.98}}}, "ground_state": {"method": "r²SCAN", "program": "dft", "energy_above_hull_meV_per_atom": 87, "magnetic_order": "none"}, "notes_on_the_results": {"notes": ["By Löwdin's projections, Ga's p orbital along the axis of Vzz holds 0.60 electrons, and the two across it 0.63 each on average. These counts move charge from anions to cations, so they compare only between sites with like neighbours, and to about 0.03 electron. In our tests an imbalance of under 0.2 electron followed the gradient poorly.", "At In1 and In2, a coarser mesh of k-points may change the gradient by up to a quarter, or by 0.04 × 10²¹ V/m² where it is small.", "The remaining notes are on the crystal's structure and ground state.", "Another structure of this formula, one from Alexandria in space group R-3m too but with its atoms arranged differently, lies 9 meV per atom below the crystal."]}, "run_times": {"this_property": ["r²SCAN single point with electric field gradients, 2 runs (10 atoms): 11 s (1,323 k-points) and 19 s (2,048 k-points) on 16 vCPUs (AMD EPYC).", "r²SCAN single point (10 atoms, 500 k-points): 20 s on 4 vCPUs (AMD EPYC).", "Together these used 9.3 vCPU-minutes."]}}